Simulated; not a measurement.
{"title": "Selective deposition: MoO₂Cl₂ [dichlorodioxomolybdenum] on a layer of the inhibitor IiPr [1,3-diisopropylimidazol-2-ylidene] on amorphous Al₂O₃ with 7.2 OH per nm²", "layer": {"each_molecule_binds_by": "IiPr → IiPr*", "molecules_in_the_full_cell": 1, "molecules_per_nm2": 0.9, "note": "The layer is taken as given here, whether or not it would form and last at a process's temperature."}, "notation": "A star marks what is bound to the surface, and an inhibitor's group is written as its formula in square brackets.", "series": [{"series": "Selective deposition: MoO₂Cl₂ [dichlorodioxomolybdenum] on a layer of IiPr [1,3-diisopropylimidazol-2-ylidene] on each surface", "what_changes": "the surface"}, {"series": "Selective deposition: each precursor on a layer of IiPr [1,3-diisopropylimidazol-2-ylidene] on amorphous Al₂O₃ with 7.2 OH per nm²", "what_changes": "the precursor"}, {"series": "Selective deposition: MoO₂Cl₂ [dichlorodioxomolybdenum] on a layer of each inhibitor on amorphous Al₂O₃ with 7.2 OH per nm²", "what_changes": "the inhibitor"}], "method": {"slab": "The slab was cut from a glass that the learned potential PET-MAD-S 1.6 quenched from the melt, and that r²SCAN+rVV10 relaxed to zero stress. Its lower part is held, and carries three split water molecules. That potential placed the water, and annealed the slab, and r²SCAN+rVV10 then chose among several forms. Learned potentials proposed the layer's packing. For this record DFT relaxed all but the 52 held atoms of the slab's 138 (Al₃₆C₉H₃₀N₂O₆₁), in a periodic cell of 10.36 by 10.70 Å at 90° (1.11 nm²) that is 27.5 Å high.", "dft": "Plane-wave PAW DFT, with a cutoff of 540 eV (around which the plane waves fade out), the Γ point alone, Gaussian smearing of 0.01 eV and a dipole correction. Each gas is one molecule in a box, at the same cutoff. Structures were converged on r²SCAN+rVV10's own forces, to 0.05 eV/Å, or at worst 0.1, unless a doubt says otherwise, by our optimiser, in which a learned potential only chooses the next point. Each energy is then a single point with a search for lower electronic states, magnetic ones included. The values in HSE06-D3(BJ), optB88-vdW, rev-vdW-DF2 and ωB97M-V are such single points on r²SCAN+rVV10's structures, and not those methods' own minima or saddles.", "search": "The structures were proposed by the potential PET-MAD (PET-MAD-S 1.6, learned from r²SCAN without spin), with D3(BJ) added. For binding, the whole precursor was dropped on the layer from up to 32 starts, and the lowest were briefly annealed with the layer. A reaction's own start counts as bound too, unless the potential's way in to it has a hump that would hinder it. A lower start behind such a hump is noted, or listed as a reaction if it binds by over 1.8 eV. Each search's energies count from the lowest, in DFT, of a few forms of the layer alone, among them any lower one that it had itself made. These reactions were searched, unless a note says otherwise: up to three sorts with the face itself, at the roomiest places that the layer leaves, and the likeliest of a few sorts of attack on the inhibitor. For each, the precursor was lowered into the layer from up to 32 starts, held with its bonds half made, and annealed. The lowest structures were climbed to saddles, or scanned along those bonds. Where the top was low, the precursor was also drawn back out by stages, to look for a higher point on its way in. DFT then converged the best path's top and its products, but didn't follow the path between them. A saddle has a negative curvature in DFT along the reacting bonds, and may have soft unstable motions besides. Where none was reached, the top is a structure that springs held, without the springs' energy, which can lie above or below the true saddle. Where the way in has a top too, the values are for the one whose free energy at 500 K is estimated to be higher, and each rate takes whichever is higher by its own method and temperature. A second learned potential also annealed some of the best structures, and its structure is used where DFT found that clearly lower. A lower pose or path, or another reaction altogether, may exist.", "states": "All of these are r²SCAN+rVV10's, unless a key names another method. An atom's number is its place in the cell, and a bonded neighbour is any atom within about 1.3 times the sum of the covalent radii, which at a saddle can be a mere contact. Energies count from the surface before the step, with any arriving gas far away. A slab's gap and edges are those of the whole thin slab at its k-points, surface states and underside included, so they aren't the material's own. The dipole is the whole cell's, and is positive where its positive end is on top. The room above a site is the mean distance to the inhibitors' nearest heavy atom from points 1.5, 3 and 4.5 Å above it, each counted up to 6 Å. Positions are those of the precursor and the atoms that hold it, with the vacuum along +z.", "rates": "Rates are by transition-state theory, from each named method's energies on r²SCAN+rVV10's structures, with a value for each temperature. The spread is the range of the methods' logarithms. rev-vdW-DF2 and optB88-vdW are close kin, so their agreement shows little. Gases are ideal, with their translation, rigid rotation, symmetry number and spin. Calculated vibrations are r²SCAN+rVV10's harmonic ones, of the whole molecule and of the surface's light atoms that it engages. A small imaginary one counts as real, and any under 50 cm⁻¹ is raised to that. Estimated vibrations come from a rule of ours, which turns a gas's rigid motions into soft vibrations and is fitted to calculated ones, so their prefactors are only typical ones. On 919 calculated states, most of them outside that fit, it misses the free energy's thermal part by 12% on average (about 13-fold in a rate at 280 °C), and by far more with bulky ligands, so it's shifted to match a like calculated state where there is one. Every site is taken to cover 0.2 nm², to match the calculated one, to ignore its neighbours and to trap each molecule that strikes it while it's empty. Desorption follows from that by detailed balance. “At once” marks a constant over kT/h, about 10¹³ s⁻¹, where this theory fails and no spread is given. A reaction's rate is how fast an unreacted site is converted for good, if that were its only reaction. A product can fall back until its by-product leaves, or until a further step uses it up, which is assumed to take a second. Only the time that a site spends unreacted is counted, so a rate can exceed that step's. The rate includes the wait for a molecule, so it can't exceed the collisions, and methods that all reach that limit may still differ on the barrier. Tunnelling, other conformers and a weakly bound molecule's free gliding are left out, so the spread isn't the whole error. These are single steps on an ideal face, and not rates of growth."}, "known_errors": ["This method's transition states missed our check against measurements: r²SCAN+rVV10 put 18 of 19, mostly of small molecules on silicon and metals, lower against the gas than experiments do, and was off by 0.38 eV on average (76% of their mean size, or 3.7 decades in a rate at 250 °C), and rev-vdW-DF2 by 0.30 eV (59%). A second check judged r²SCAN+rVV10's mean errors by pass marks that we fixed beforehand. Its measurements are mostly of small molecules, and its desorptions mostly of weakly bound ones, near 200 K. The 55 free-energy barriers to desorption from metals were 22% off, mostly too high, which passes, but is no better than guessing one value for all (rev-vdW-DF2 was 30% off, mostly too low, and misses). Without Au and Ag r²SCAN+rVV10's error is 32%, which would miss. The 31 on bare oxides and graphite were 18% off, which passes (rev-vdW-DF2 was 29% off, and misses). The 20 prefactors of desorption were 1.5 decades off, mostly too high, which only just passes, but is no better than guessing one value for all. The 16 free-energy barriers to a first reaction on metals were 26% off, mostly too low, which misses (rev-vdW-DF2 was 26% off, mostly too low, and misses). The 14 free-energy barriers to a layer's decomposition on metals were 51% off, mostly too high, which misses, and is no better than guessing one value for all (rev-vdW-DF2 was 50% off, and misses). The worst was four times too high, in a perfect layer that left its fragments no free site, and 3 more layers gave no value. The 10 chances that a precursor reacts at a collision were 4.2 decades off, too high in 8, which misses, and is no better than guessing one value for all (rev-vdW-DF2 was 4.0 decades off, too high in 8, and misses). About half of those references are our estimates from the dose that saturates a face, whereas the calculation is for its best site. The 12 chances that H₂ or CH₄ reacts at a collision with a metal were 1.6 decades off, too high in 12, which passes (rev-vdW-DF2 was 1.0 decades off, too high in 10, and passes). The 43 full layers' densities were 27% off, which misses. On metals the outcome was right for 42 of 43 molecules that react on heating, and 18 of 27 that leave whole, which misses. Another 5 of its slowest cases hadn't ended. No rate was checked for a precursor of Mo, Ru or Hf, on a native oxide, or for any precursor on a layer.", "The layer is one packing in a small periodic cell, on an ideal slab, and a missing molecule repeats in every cell. A real layer has a range of gaps, and boundaries and dirt, and can spread aside to make room. A co-reactant can also change it, as by hydrolysing a silane's remaining ligands. So these numbers don't say whether a real film grows. No barrier in a layer has been checked against a measurement.", "Forty cases on layers were searched again, from another seed and with twice the effort. In r²SCAN+rVV10, 76 bound states moved by 0.06 eV on average (5% of the binding), and three were lower by 0.2 to 0.9 eV. 126 reactions' tops moved by 0.15 eV (13% of their mean distance from the gas's level): 12 were lower by 0.2 to 1.3 eV, and 14 higher by 0.2 to 1.0. So the fastest rate at 250 °C moved over a hundredfold on 17 of 75 faces. Both searches share their potentials and their rules for sites, and can miss the same path.", "Outside the rates, energies are electronic ones, extrapolated to no smearing, with no zero-point, thermal or entropy terms and no spin–orbit coupling. They hold for this slab and coverage, and the slab's size wasn't varied for this case.", "These are calculated steps on ideal slabs, and no forecast of whether or where a film grows, even where the methods agree. A rule that we built on such steps called 22 of 50 published cases of selective deposition rightly (44%), where always saying “no selectivity” gets 25.", "The Al₂O₃ slab isn't in its lowest form. The values here count from the slab as it was prepared, unless they say otherwise."], "doubts": ["This is one patch of 1.1 nm² of one glass, whose sites differ from each other and from other patches'."], "on_the_full_layer": {"the_layer_alone": {"room_above_the_roomiest_site_Å": 4.6, "gap_eV": {"r²SCAN+rVV10": 4.61, "HSE06-D3(BJ)": 5.66}, "band_edges_from_the_vacuum_eV": {"r²SCAN+rVV10": {"highest_filled": -5.49, "lowest_empty": -0.88}, "HSE06-D3(BJ)": {"highest_filled": -6.32, "lowest_empty": -0.66}}, "dipole_e_Å": 0.57}, "binding": {"value": {"quantity": "adsorption energy of the whole precursor, which is negative where it binds", "eV": {"r²SCAN+rVV10": -1.76, "HSE06-D3(BJ)": -1.87, "optB88-vdW": -1.82, "rev-vdW-DF2": -1.57, "ωB97M-V": -1.73}, "agreement": "The slab's 5 methods with dispersion agree on the sign, and span 0.30 eV, or 17% of r²SCAN+rVV10's value."}, "held_by": "bonding of its Mo to the face's O, hydrogen bonding of its O to the face's H and hydrogen bonding of its Cl to the face's H", "shortest_distances_Å": {"its Cl to the face's H": 2.26, "its O to the face's H": 1.89, "its Mo to the face's O": 2.07}, "height_of_its_Mo_above_the_undisturbed_layer's_highest_heavy_atom_Å": -1.6, "bader_charge_of_the_bound_molecule_e": -0.2}, "reactions": [{"sort": "exchange of its Cl with the face's O–H", "equation": "O–H* + MoO₂Cl₂ → O–MoO₂Cl* + HCl", "outcome": "DFT converged a saddle, which in the learned potential leads from the whole precursor to the products. On the way in between the inhibitors, the potential found no hump that lay above both its own top of the reaction and a level 1.1 eV under the gas.", "values": [{"quantity": "energy of the saddle, from the layer and the gas apart", "eV": {"r²SCAN+rVV10": -1.02, "HSE06-D3(BJ)": -1.09, "optB88-vdW": -1.11, "rev-vdW-DF2": -0.88, "ωB97M-V": -0.88}, "agreement": "The slab's 5 methods with dispersion agree on the sign, and span 0.23 eV, or 23% of r²SCAN+rVV10's value."}, {"quantity": "barrier, from the bound precursor to the saddle", "eV": {"r²SCAN+rVV10": 0.74, "HSE06-D3(BJ)": 0.79, "optB88-vdW": 0.71, "rev-vdW-DF2": 0.69, "ωB97M-V": 0.86}, "agreement": "The slab's 5 methods with dispersion span 0.17 eV, or 23% of r²SCAN+rVV10's value."}, {"quantity": "reaction energy with all the products on the surface, from the layer and the gas apart", "eV": {"r²SCAN+rVV10": -1.73, "HSE06-D3(BJ)": -1.87, "optB88-vdW": -1.84, "rev-vdW-DF2": -1.6, "ωB97M-V": -1.63}, "agreement": "The slab's 5 methods with dispersion agree on the sign, and span 0.27 eV, or 16% of r²SCAN+rVV10's value."}, {"quantity": "reaction energy with its last product in the gas, from the layer and the gas apart", "eV": {"r²SCAN+rVV10": -1.01, "HSE06-D3(BJ)": -1.17, "optB88-vdW": -1.11, "rev-vdW-DF2": -0.95, "ωB97M-V": -1.01}, "agreement": "The slab's 5 methods with dispersion agree on the sign, and span 0.22 eV, or 22% of r²SCAN+rVV10's value."}], "states": [{"state": "the reaction's top", "energy_eV": -1.02, "lengths_Å": {"H110–Cl142": 1.53, "Mo139–O109": 1.88, "O109–H110": 1.24, "Mo139–Cl142": 2.94}, "height_of_its_Mo_above_the_undisturbed_layer's_highest_heavy_atom_Å": -1.8, "bonded_neighbours_Å": {"O109": "H110 1.24, Mo139 1.88, Al73 1.97", "H110": "O109 1.24, Cl142 1.53", "Mo139": "O141 1.69, O140 1.70, O109 1.88, Cl143 2.27, Cl142 2.94", "Cl142": "H110 1.53, Mo139 2.94"}, "bader_charges_e": {"O109": -1.22, "H110": 0.52, "Mo139": 2.57, "Cl142": -0.6}, "gap_eV": {"r²SCAN+rVV10": 2.47, "HSE06-D3(BJ)": 3.3}, "dipole_e_Å": 0.14}, {"state": "the products on the surface", "energy_eV": -1.73, "lengths_Å": {"H110–Cl142": 1.39, "Mo139–O109": 1.78, "O109–H110": 4.61, "Mo139–Cl142": 3.9}, "height_of_its_Mo_above_the_undisturbed_layer's_highest_heavy_atom_Å": -2.0, "bonded_neighbours_Å": {"O109": "Mo139 1.78, Al73 1.93", "H110": "Cl142 1.39", "Mo139": "O141 1.70, O140 1.72, O109 1.78, Cl143 2.27", "Cl142": "H110 1.39"}, "bader_charges_e": {"O109": -1.15, "H110": 0.46, "Mo139": 2.58, "Cl142": -0.55}, "gap_eV": {"r²SCAN+rVV10": 3.07, "HSE06-D3(BJ)": 3.87}, "dipole_e_Å": 0.04}, {"state": "the surface without what leaves", "energy_eV": -1.01, "lengths_Å": {"Mo139–O109": 1.77}, "height_of_its_Mo_above_the_undisturbed_layer's_highest_heavy_atom_Å": -1.9, "bonded_neighbours_Å": {"O109": "Mo139 1.77, Al73 1.94", "Mo139": "O141 1.70, O140 1.72, O109 1.77, Cl143 2.28"}, "bader_charges_e": {"O109": -1.14, "Mo139": 2.57}, "gap_eV": {"r²SCAN+rVV10": 2.93, "HSE06-D3(BJ)": 3.91}, "dipole_e_Å": 0.25}], "positions_Å": {"the reaction's top": "Al73 2.82 8.32 14.85; O109 3.02 8.43 16.81; H110 4.18 8.36 17.22; Mo139 2.52 9.68 18.11; O140 0.86 9.84 17.81; O141 3.19 11.17 17.69; Cl142 5.31 8.74 18.18; Cl143 2.60 9.27 20.35"}}], "not_searched": ["No attack on the inhibitor was searched, since none of the usual sorts suits it and this precursor."], "rates": {"celsius": [250, 400, 550], "gas_pressure_Pa": 10, "log10_collisions_with_a_site_per_second": [4.2, 4.2, 4.1], "the_whole_molecule": {"vibrations": "estimated", "entropy_of_adsorption_J_per_mol_K_at_400_C_and_1_bar": -182, "desorption": {"log10_prefactor_per_second_at_400_C": 17.4, "arrhenius_activation_energy_eV_at_400_C": {"r²SCAN+rVV10": 1.75, "rev-vdW-DF2": 1.56, "optB88-vdW": 1.81, "HSE06-D3(BJ)": 1.86, "ωB97M-V": 1.72}, "log10_rate_constant_per_second": {"r²SCAN+rVV10": [0.5, 4.3, 6.7], "rev-vdW-DF2": [2.4, 5.8, 7.9], "optB88-vdW": [0.0, 3.9, 6.4], "HSE06-D3(BJ)": [-0.5, 3.5, 6.0], "ωB97M-V": [0.8, 4.5, 6.9], "spread": [2.9, 2.3, 1.9]}}, "log10_share_of_sites_taken_if_it_did_not_react": {"r²SCAN+rVV10": [0.0, -0.4, -2.6], "rev-vdW-DF2": [0.0, -1.6, -3.8], "optB88-vdW": [0.0, -0.2, -2.3], "HSE06-D3(BJ)": [0.0, -0.1, -1.9], "ωB97M-V": [0.0, -0.5, -2.8], "spread": [0.0, 1.5, 1.9]}}, "reactions": [{"equation": "O–H* + MoO₂Cl₂ → O–MoO₂Cl* + HCl", "vibrations": "calculated and estimated", "over_its_transition_state_from_the_bound_molecule": {"log10_prefactor_per_second_at_400_C": 13.2, "arrhenius_activation_energy_eV_at_400_C": {"r²SCAN+rVV10": 0.75, "rev-vdW-DF2": 0.69, "optB88-vdW": 0.71, "HSE06-D3(BJ)": 0.79, "ωB97M-V": 0.86}, "log10_rate_constant_per_second": {"r²SCAN+rVV10": [6.0, 7.6, 8.7], "rev-vdW-DF2": [6.6, 8.0, 9.0], "optB88-vdW": [6.4, 7.9, 8.9], "HSE06-D3(BJ)": [5.6, 7.3, 8.4], "ωB97M-V": [4.9, 6.8, 8.0], "spread": [1.7, 1.2, 1.0]}}, "log10_reverse_rate_constant_per_second": {"r²SCAN+rVV10": [6.0, 7.6, 8.6], "rev-vdW-DF2": [5.9, 7.5, 8.6], "optB88-vdW": [5.7, 7.4, 8.4], "HSE06-D3(BJ)": [5.2, 7.0, 8.1], "ωB97M-V": [5.6, 7.3, 8.4], "spread": [0.8, 0.6, 0.5]}, "desorption_of_its_by_product": {"log10_prefactor_per_second_at_400_C": 15.2, "arrhenius_activation_energy_eV_at_400_C": {"r²SCAN+rVV10": 0.7, "rev-vdW-DF2": 0.62, "optB88-vdW": 0.7, "HSE06-D3(BJ)": 0.68, "ωB97M-V": 0.59}, "log10_rate_constant_per_second": {"r²SCAN+rVV10": [8.5, 10.0, 10.9], "rev-vdW-DF2": [9.2, 10.6, 11.4], "optB88-vdW": [8.4, 9.9, 10.9], "HSE06-D3(BJ)": [8.7, 10.1, 11.1], "ωB97M-V": [9.5, 10.8, 11.6], "spread": [1.1, 0.9, 0.7]}}, "log10_chance_that_a_colliding_molecule_reacts_before_it_leaves": {"r²SCAN+rVV10": [0.0, 0.0, 0.0], "rev-vdW-DF2": [0.0, 0.0, 0.0], "optB88-vdW": [0.0, 0.0, 0.0], "HSE06-D3(BJ)": [0.0, 0.0, 0.0], "ωB97M-V": [0.0, 0.0, 0.0], "spread": [0.0, 0.0, 0.0]}, "log10_rate_per_site_per_second": {"r²SCAN+rVV10": [4.2, 4.2, 4.1], "rev-vdW-DF2": [4.2, 4.2, 4.1], "optB88-vdW": [4.2, 4.2, 4.1], "HSE06-D3(BJ)": [4.2, 4.2, 4.1], "ωB97M-V": [4.1, 4.2, 4.1], "spread": [0.1, 0.0, 0.0]}}]}}, "run_times": ["annealing of the layer with the learned potential PET-MAD and D3(BJ) (138 atoms): 625 s on 16 vCPUs (Intel Xeon).", "search for the precursor's poses on the layer with the learned potential PET-MAD and D3(BJ) (143 atoms): 1,056 s on 16 vCPUs (AMD EPYC).", "search for the precursor's reaction in the layer with the learned potential PET-MAD and D3(BJ) (143 atoms): 2,341 s on 16 vCPUs (Intel Xeon).", "r²SCAN+rVV10 relaxation of a molecule in the DFT code, with the learned potential PET-MAD choosing the steps, 2 runs (2 to 5 atoms): 15 to 22 s each on 8 vCPUs (AMD EPYC).", "r²SCAN+rVV10 single point of a molecule in the DFT code, with a search for lower electronic states, 2 runs (2 to 5 atoms): 16 to 33 s each on 8 vCPUs (AMD EPYC).", "r²SCAN+rVV10 relaxation, with the learned potential PET-MAD choosing the steps, 7 runs (138 to 143 atoms): 27 to 108 s each on 16 vCPUs (AMD EPYC).", "anneals by molecular dynamics, and relaxations with a learned potential, and not DFT, 2 runs (143 atoms): 157 to 158 s each on one shared H100.", "r²SCAN+rVV10 single point, with a search for lower electronic states, 5 runs (138 to 143 atoms): 55 to 391 s each on 16 vCPUs (AMD EPYC, Intel Xeon).", "r²SCAN+rVV10 search for a saddle in the DFT code, with the learned potential PET-MAD choosing the steps (143 atoms): 67 s on 16 vCPUs (Intel Xeon).", "rev-vdW-DF2 single point, with a search for lower electronic states (138 atoms): 82 s on 16 vCPUs (AMD EPYC).", "optB88-vdW single point, with a search for lower electronic states (138 atoms): 77 s on 16 vCPUs (AMD EPYC).", "HSE06-D3(BJ) single point, with a search for lower electronic states (138 atoms): 314 s on 16 vCPUs (Intel Xeon).", "ωB97M-V single point, with a search for lower electronic states (138 atoms): 744 s on 16 vCPUs (Intel Xeon).", "rev-vdW-DF2 single point of a molecule in the DFT code, with a search for lower electronic states, 2 runs (2 to 5 atoms): 15 to 16 s each on 8 vCPUs (AMD EPYC).", "optB88-vdW single point of a molecule in the DFT code, with a search for lower electronic states, 2 runs (2 to 5 atoms): 11 to 15 s each on 8 vCPUs (AMD EPYC).", "HSE06-D3(BJ) single point of a molecule in the DFT code, with a search for lower electronic states, 2 runs (2 to 5 atoms): 14 to 23 s each on 8 vCPUs (AMD EPYC).", "ωB97M-V single point of a molecule in the DFT code, with a search for lower electronic states, 2 runs (2 to 5 atoms): 35 to 38 s each on 8 vCPUs (AMD EPYC).", "rev-vdW-DF2 single points on 4 structures in the DFT code, with a search for lower electronic states (143 atoms): 424 s on 16 vCPUs (Intel Xeon).", "optB88-vdW single points on 4 structures in the DFT code, with a search for lower electronic states (143 atoms): 427 s on 16 vCPUs (Intel Xeon).", "HSE06-D3(BJ) single points on 4 structures in the DFT code, with a search for lower electronic states (143 atoms): 2,705 s on 16 vCPUs (Intel Xeon).", "ωB97M-V single points on 4 structures in the DFT code, with a search for lower electronic states (143 atoms): 5,556 s on 16 vCPUs (Intel Xeon).", "r²SCAN+rVV10 force constants by finite differences in the DFT code, 2 runs (138 to 143 atoms): 389 to 498 s each on 16 vCPUs (AMD EPYC, Intel Xeon).", "r²SCAN+rVV10 force constants by finite differences in the DFT code (5 atoms): 143 s on 8 vCPUs (AMD EPYC)."]}